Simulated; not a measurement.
{"film": "amorphous Ga₂O₃", "defect": "one added H", "method": "Plane-wave PAW DFT in VASP 6.6.1, with the potentials In_d, Ga_d_GW, Zn, O and H, at 450 eV, in a periodic amorphous cell of about 72 metal atoms, made self-consistent at the one k-point (¼, ¼, ¼). Each run begins with a rough one in PBEsol, which in a charged cell gives a BRMIX warning, as it starts from neutral atoms. Every run is a single point at a structure that r²SCAN relaxed in our DFT code, in a cell that a learned potential had quenched. A defect's structure is a minimum from a search about one site. It needn't be the lowest there, nor its charge the stable one. The cell has one defect for about 100 O, and a uniform background cancels any charge. Its O are matched to the perfect film's by the least movement, which also names any vacant site, and a distance from the defect is from the nearest of that site and its H. r²SCAN and LAK are meta-GGAs, and HSE06 is a screened hybrid. A hyperfine coupling, as ESR or ENDOR sees it, is between the cell's one unpaired electron and a nucleus, with the atoms at rest, scalar relativity and no spin–orbit coupling. It has an isotropic (Fermi contact) part and a dipolar one, and its principal values include both. The core's polarisation is included for O, and left out for the metals. The nuclear g-factors are 5.586 for ¹H, −0.758 for ¹⁷O, 1.231 for ¹¹⁵In, 1.344 for ⁶⁹Ga and 0.350 for ⁶⁷Zn, from PySCF's table. An atom's spin is that within its own sphere, so the atoms' spins add up to less than one, and H's small sphere holds only about 37% of a neutral H atom's. The spread is the share of the atoms over which the spin lies, by the participation ratio of their spins' sizes. The pattern's standard deviation is that in field of all the ESR lines together, resolved splittings included, from the couplings of all the cell's In, Ga and H, taken as those isotopes, over all directions, at a g of 2 and in a much greater field. It isn't one line's width, and where one nucleus gives most of it, ESR may see separate lines. In, Ga and Zn count as bonded to O within 2.65, 2.35 and 2.5 Å, and to H within 2.45, 2.2 and 2.25, and H to O within 1.3.", "film's_making": "The film is modelled by 8 cubic, periodic and stoichiometric cells of 180 atoms, with no surface and no hydrogen of their own. A learned potential cooled each from a melt, at 10 K/ps from 1,900 to 700 K, at no pressure. r²SCAN relaxed the cells to zero pressure, though a cube keeps a shear stress of about 1 GPa, and aged them: it put a vacancy (neutral, and +2) or a proton at each O, or a hydride beside each metal atom, relaxed, undid that and relaxed again, and kept any form that was over 0.04 eV lower with no O–O or metal–metal bond. A wider search can still find lower ones. A sputtered or ALD film isn't made so, and its structure may differ.", "known_errors": "Such a form is almost never the stable one, and many sites have none. Of about 2,100, 99% lay over the mean of the two neighbouring charges in HSE06, and a neutral H atom by 1.7 to 3.2 eV. In eight small radicals in r²SCAN, each element's largest principal values were on average within 3% of those of PySCF with all electrons. In another, whose spin lies in a p orbital of O, r²SCAN's isotropic part there was 50% too large, and HSE06's 4%. At a Zn with spin in its d shell, the core's term that is left out can exceed the isotropic coupling. In six defects' cells in r²SCAN, four k-points moved the largest isotropic coupling by at most 3%, though in three the gap closed, so a larger cell, which wasn't tried, might not hold the electron so. LAK's and HSE06's values are at r²SCAN's structure, and would differ at their own. No second code has repeated a film.", "lab_check": "Against the largest principal values at ten nuclei, of interstitial Zn in ZnSe, H in CaF₂, muonium in MgO and the radicals ZnH, GaO and InO, HSE06's median miss was 5%, with eight within 30%, which passes our bars of 15% and three quarters. r²SCAN's was 5%, and LAK's 6%. But the only Ga and In among them, in GaO and InO, were 46 and 68% too small in HSE06, 30 and 44% in r²SCAN, and 10 and 12% in LAK. We found no measured coupling of a vacancy, or in a film.", "series": "Hyperfine couplings: added H atoms in amorphous Ga₂O₃", "cell": {"name": "cell 2, site 103", "atoms_with_no_defect": "Ga72 O108", "side_Å": 12.88, "film's_density_g/cm³": 5.26}, "charge": "0", "hydrogen_is": "H on metal", "atoms_within_4_Å_of_the_defect_or_described_below,_by_their_numbers_in_this_cell,_xyz_in_Å": "H 180: 0.00 0.00 0.00; O 166: -0.86 0.07 -1.28; Ga 25: 0.71 1.00 1.27; Ga 44: 0.00 -1.66 -1.00; O 178: 1.92 1.22 -0.21; O 123: -0.79 2.04 0.86; Ga 34: -2.11 1.12 -0.13; O 88: 0.82 -0.75 2.13; O 103: 1.82 -1.61 -0.80; O 110: -1.98 -0.28 1.75; O 75: -0.57 -2.71 0.43; Ga 23: -0.75 -1.84 2.15; Ga 32: -0.21 1.07 -2.75; Ga 1: 3.11 -0.34 -0.16; O 80: -0.61 -2.33 -2.56; O 132: 1.74 2.14 2.31; Ga 9: 1.88 2.90 -1.02; O 112: -2.22 2.34 -1.67; O 142: -3.62 -0.01 -0.36; O 176: 0.96 -0.14 -3.55; O 168: 0.60 2.70 -2.46; Ga 49: 1.29 -0.34 3.92", "about_this_form": ["This form is a minimum in r²SCAN, but not in HSE06. Relaxing it in HSE06 in our DFT code led to another structure, with a move of 1.0 Å and a formation energy about 1.4 eV lower, whose highest electron lies in the conduction band. All values here, HSE06's included, are at r²SCAN's structure."], "electrons": "one fewer than O²⁻, OH⁻, H⁻ and H₂ need, as with a neutral H atom or a hole on O", "spin's_spread": {"r²SCAN": 0.029, "LAK": 0.028, "HSE06": 0.028}, "atom_with_the_most_spin_in_its_sphere": {"r²SCAN": "O 166", "LAK": "O 166", "HSE06": "O 166"}, "nuclei,_which_are_any_H_and_the_atoms_with_the_most_spin_or_contact_density": [{"nucleus": "¹H of atom 180", "neighbours_(and_how_many_O_each_metal_has)": "Ga at 1.77 Å (4 O), Ga at 1.94 Å (4 O); nearest O at 1.54 and 2.28 Å", "spin_in_s,_p_and_d": {"r²SCAN": "0.211 0.006 0.000", "LAK": "0.217 0.006 0.000", "HSE06": "0.216 0.005 0.000"}, "isotropic_coupling_MHz": {"r²SCAN": 839, "LAK": 859, "HSE06": 841}, "principal_values_MHz": {"r²SCAN": [830, 836, 851], "LAK": [850, 856, 871], "HSE06": [832, 838, 853]}}, {"nucleus": "¹⁷O of atom 166", "neighbours_(and_how_many_O_each_metal_has)": "Ga at 1.89 Å (4 O), Ga at 1.95 Å (4 O), Ga at 1.99 Å (5 O); H at 1.54 Å", "from_the_defect_Å": 1.54, "in_the_perfect_film": "Ga at 1.86 Å (4 O), Ga at 1.88 Å (4 O), Ga at 1.94 Å (6 O)", "moved_from_there_Å": 0.26, "spin_in_s,_p_and_d": {"r²SCAN": "0.019 0.206 0.000", "LAK": "0.019 0.225 0.000", "HSE06": "0.019 0.207 0.000"}, "isotropic_coupling_MHz": {"r²SCAN": -168, "LAK": -175, "HSE06": -162}, "principal_values_MHz": {"r²SCAN": [-126, -127, -251], "LAK": [-132, -132, -260], "HSE06": [-120, -121, -247]}}, {"nucleus": "¹⁷O of atom 88", "neighbours_(and_how_many_O_each_metal_has)": "Ga at 1.90 Å (4 O), Ga at 1.91 Å (5 O), Ga at 1.95 Å (4 O)", "from_the_defect_Å": 2.4, "in_the_perfect_film": "Ga at 1.90 Å (4 O), Ga at 1.93 Å (5 O), Ga at 1.93 Å (4 O)", "moved_from_there_Å": 0.16, "spin_in_s,_p_and_d": {"r²SCAN": "0.007 0.063 0.000", "LAK": "0.006 0.062 0.000", "HSE06": "0.007 0.060 0.000"}, "isotropic_coupling_MHz": {"r²SCAN": -58.9, "LAK": -59.3, "HSE06": -55.9}, "principal_values_MHz": {"r²SCAN": [-46.1, -46.4, -84.1], "LAK": [-47.4, -47.7, -82.8], "HSE06": [-43.4, -43.7, -80.5]}}, {"nucleus": "⁶⁹Ga of atom 25", "neighbours": "O at 1.85, 1.87, 1.93 and 1.95 Å; H at 1.77 Å; nearest metal Ga at 3.02 Å", "from_the_defect_Å": 1.77, "in_the_perfect_film": "O at 1.82, 1.85, 1.88 and 1.90 Å; nearest metal Ga at 2.98 Å", "moved_from_there_Å": 0.08, "spin_in_s,_p_and_d": {"r²SCAN": "0.009 0.024 0.029", "LAK": "0.009 0.025 0.029", "HSE06": "0.008 0.026 0.030"}, "isotropic_coupling_MHz": {"r²SCAN": 147, "LAK": 122, "HSE06": 133}, "principal_values_MHz": {"r²SCAN": [116, 120, 205], "LAK": [90, 94, 183], "HSE06": [100, 105, 193]}}, {"nucleus": "⁶⁹Ga of atom 32", "neighbours": "O at 1.85, 1.86, 1.89 and 1.89 Å; nearest metal Ga at 2.95 Å", "from_the_defect_Å": 2.96, "in_the_perfect_film": "O at 1.86, 1.88, 1.88 and 1.91 Å; nearest metal Ga at 2.92 Å", "moved_from_there_Å": 0.11, "spin_in_s,_p_and_d": {"r²SCAN": "0.002 0.003 0.003", "LAK": "0.001 0.002 0.003", "HSE06": "0.002 0.003 0.002"}, "isotropic_coupling_MHz": {"r²SCAN": 38.6, "LAK": 21.4, "HSE06": 32.6}, "principal_values_MHz": {"r²SCAN": [34.4, 34.6, 46.7], "LAK": [16.8, 17.6, 29.8], "HSE06": [28.5, 28.8, 40.5]}}, {"nucleus": "⁶⁹Ga of atom 49", "neighbours": "O at 1.81, 1.83, 1.90 and 1.90 Å; nearest metal Ga at 3.02 Å", "from_the_defect_Å": 4.14, "in_the_perfect_film": "O at 1.81, 1.83, 1.89 and 1.93 Å; nearest metal Ga at 2.98 Å", "moved_from_there_Å": 0.09, "spin_in_s,_p_and_d": {"r²SCAN": "0.002 0.003 0.002", "LAK": "0.002 0.003 0.001", "HSE06": "0.001 0.003 0.001"}, "isotropic_coupling_MHz": {"r²SCAN": 31.3, "LAK": 27.8, "HSE06": 24.5}, "principal_values_MHz": {"r²SCAN": [28.1, 28.4, 37.4], "LAK": [24.6, 24.8, 34.0], "HSE06": [21.5, 21.8, 30.1]}}, {"nucleus": "⁶⁹Ga of atom 44", "neighbours": "O at 1.81, 1.84, 1.86 and 1.95 Å; H at 1.94 Å; nearest metal Ga at 3.18 Å", "from_the_defect_Å": 1.94, "in_the_perfect_film": "O at 1.82, 1.83, 1.86 and 1.87 Å; nearest metal Ga at 3.15 Å", "moved_from_there_Å": 0.05, "spin_in_s,_p_and_d": {"r²SCAN": "-0.002 -0.002 0.006", "LAK": "-0.003 -0.004 0.005", "HSE06": "-0.003 -0.003 0.006"}, "isotropic_coupling_MHz": {"r²SCAN": -42.5, "LAK": -53.3, "HSE06": -53.5}, "principal_values_MHz": {"r²SCAN": [-32.9, -46.7, -47.8], "LAK": [-43.5, -56.6, -59.7], "HSE06": [-43.7, -57.7, -58.9]}}], "ESR_pattern's_standard_deviation_mT": {"whole": {"r²SCAN": 16.5, "LAK": 16.5, "HSE06": 16.3}, "without_the_nucleus_that_adds_most": {"r²SCAN": 6.9, "LAK": 6.0, "HSE06": 6.4}}, "run_times": ["r²SCAN single point with spin, and hyperfine couplings, in VASP (181 atoms): 2,419 s on 16 vCPUs (AMD EPYC).", "LAK single point with spin, and hyperfine couplings, in VASP (181 atoms): 2,069 s on 16 vCPUs (Intel Xeon).", "HSE06 single point with spin, and hyperfine couplings, in VASP (181 atoms): 2,340 s on 32 vCPUs (Intel Xeon)."]}